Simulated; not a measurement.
{"formula": "Ni6Cu3Al", "space_group": "P2_1/m", "property": "Bader charges", "method": {"name": "r²SCAN, with Bader's analysis of the density", "program": "our DFT code", "known_error": "In our tests on over 100 crystals, our DFT code's and VASP's mean charges of an element differed by 0.01 e in the median, and by about 0.3 e at most, in perchlorates, where our DFT code's match a calculation with all the electrons."}, "notes": ["Sites are numbered by element in the order of the structure's list, and are given only where an element's atoms differ by 0.05 e or more.", "A Bader charge is not an oxidation state: in a salt it's usually smaller, and in an alloy it also counts how the atoms share the space.", "Our own script averages the atoms' charges, and gives any maximum of the density on a bond between two like atoms of a non-metal or metalloid to those atoms.", "Electrons between the atoms, as in an electride, count as an atom's unless the density has a maximum there.", "The remaining notes are on the crystal's structure and ground state.", "r²SCAN can give a metal moments that are too large, or that the real one lacks, and can choose the wrong order."], "caution": "The crystal's structure or ground state is in some doubt; see the notes after the results.", "values": {"mean_charges_e": {"Ni": -0.35, "Cu": 0.03, "Al": 2.02}, "charges_of_unlike_sites_e": {"Ni1": -0.24, "Ni2": -0.3, "Ni3": -0.64, "Ni4": -0.03, "Ni5": -0.23, "Ni6": -0.68}, "mean_basin_volumes_Å3": {"Ni": 12.0, "Cu": 10.9, "Al": 5.0}}, "structure": {"cell": {"a": 7.719, "b": 3.579, "c": 7.945, "beta": 92.16}, "sites": [["Ni", "2e", 0.0469, 0.25, 0.4031], ["Ni", "2e", 0.1566, 0.25, 0.6948], ["Ni", "2e", 0.2445, 0.25, 0.9979], ["Ni", "2e", 0.4497, 0.25, 0.5996], ["Ni", "2e", 0.6461, 0.25, 0.2034], ["Ni", "2e", 0.8584, 0.25, 0.8032], ["Cu", "2e", 0.3456, 0.25, 0.299], ["Cu", "2e", 0.5529, 0.25, 0.9009], ["Cu", "2e", 0.7492, 0.25, 0.5024], ["Al", "2e", 0.9414, 0.25, 0.1125]], "relaxed_in": "r²SCAN", "starting_structure": "a calculated one from the Alexandria database"}, "ground_state": {"method": "r²SCAN", "program": "our DFT code", "energy_above_hull_meV_per_atom": 68, "magnetic_order": "ferromagnetic", "kind_of_order_is_decided_in_this_method": false}, "notes_on_the_results": {"notes": ["The remaining notes are on the crystal's structure and ground state.", "The magnetic order is undecided, since the lowest states are too close to rank with confidence."]}, "run_times": {"this_property": ["Our DFT code, r²SCAN single point with Bader charges (20 atoms, 440 k-points, spin-polarised): 4.2 min on 16 vCPUs (Intel Xeon)."]}}